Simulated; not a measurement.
{"formula": "SrZn2Al2", "space_group": "I4/mmm", "property": "plasma frequency and Fermi velocity", "method": {"name": "r²SCAN", "program": "The DFT code and BoltzTraP2 26.3.1", "known_error": "In our tests on 28 metals, its plasma frequencies missed the measured ones by 13% in the median and were mostly too high, most of all in the magnets Fe and FeSn, at 1.7 and 2.6 times the measured."}, "notes": ["BoltzTraP2 interpolated the bands from 525 irreducible k-points. The sums over the Fermi surface are at 300 K, without spin–orbit coupling. The plasma frequency is Drude's, unscreened. All electrons are taken to have one mean free path λ, which isn't calculated. Correlations that make electrons heavier are left out."], "values": {"plasma_frequency_eV": 5.9, "rms_fermi_velocity_1e5_m_per_s": 8.83, "resistivity_times_mean_free_path_1e-16_ohm_m2": 12.9, "lowest_plasma_frequency_eV": 5.44, "highest_plasma_frequency_eV": 6.12, "resistivity_times_mean_free_path_along_best_axis_1e-16_ohm_m2": 12.0, "resistivity_times_mean_free_path_along_worst_axis_1e-16_ohm_m2": 15.1}, "structure": {"cell": {"a": 4.238, "c": 11.327}, "sites": [["Sr", "2a", 0, 0, 0], ["Zn", "4e", 0, 0, 0.3866], ["Al", "4d", 0, 0.5, 0.25]], "relaxed_in": "r²SCAN", "starting_structure": "a calculated one from the Open Quantum Materials Database"}, "ground_state": {"method": "r²SCAN", "program": "dft", "energy_above_hull_meV_per_atom": 0, "magnetic_order": "none"}, "notes_on_the_results": {"notes": ["The plasma frequency is 6.12 eV in the ab plane and 5.44 along c, with a root mean square of 5.90. On their own k-mesh, these sums have 0.35 states per eV and atom at the Fermi level.", "The resistivity times λ is 12.0 × 10⁻¹⁶ Ω m² in the ab plane and 15.1 along c, with a harmonic mean of 12.9."]}, "run_times": {"this_property": ["r²SCAN single point with band energies, 4 runs (5 atoms, 512 k-points): from 8 s (bands at 87 k-points) to 17 s (bands at 320 k-points) on 4 vCPUs (AMD EPYC), summing to 47 s.", "r²SCAN single point with band energies (5 atoms, 512 k-points, bands at 525 k-points): 8 s on 16 vCPUs (AMD EPYC).", "BoltzTraP2, band interpolation and Boltzmann transport, 3 runs (5 atoms, 3 bands): from 8 s (87 irreducible k-points) to 17 s (525 irreducible k-points) on 4 vCPUs (Intel Xeon), summing to 35 s.", "Together these used 7.6 vCPU-minutes."]}}